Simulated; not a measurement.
{"formula": "K8I3BrCl4", "space_group": "R-3m", "property": "spin–orbit splittings at the band edges", "method": {"name": "r²SCAN with spin–orbit coupling", "program": "dft", "known_error": "In our tests on 11 semiconductors with no atom heavier than tellurium, r²SCAN's split-off energies were typically 5% under the measured ones (in Carrier and Wei, arXiv:cond-mat/0403409), while its gaps are usually too narrow, and its spin splittings have had only one test against measurement (Sakano et al., arXiv:1205.3005)."}, "notes": ["The bands, and so the gap, were made self-consistent with spin–orbit coupling, with no atom moved.", "The crystal has an inversion, which with time reversal keeps every level twofold, so no band's spins are split.", "The remaining notes are on the crystal's structure and ground state.", "The gap of a halide in r²SCAN+rVV10 is typically 25 to 35% too narrow, by our tests.", "With spin–orbit coupling a gap in r²SCAN+rVV10 is usually too narrow, so it needn't be nearer the real one than the gap without."], "structure": {"cell": {"a": 9.272, "c": 22.8}, "sites": [["K", "6c", 0, 0, 0.2604], ["K", "18h", 0.1628, 0.8372, 0.5914], ["I", "9d", 0.5, 0, 0.5], ["Br", "3b", 0, 0, 0.5], ["Cl", "3a", 0, 0, 0], ["Cl", "9e", 0.5, 0, 0]], "relaxed_in": "r²SCAN+rVV10", "starting_structure": "a calculated one from the Alexandria database"}, "values": {"r²SCAN_gap_without_the_coupling_eV": 4.58, "r²SCAN_gap_with_the_coupling_eV": 4.29, "valence_top_at": "Γ", "conduction_bottom_at": "Γ", "valence_spin_splitting_meV": 0, "valence_spin_splitting_coefficient_α_eV_Å": 0, "conduction_spin_splitting_meV": 0, "conduction_spin_splitting_coefficient_α_eV_Å": 0}, "ground_state": {"method": "r²SCAN+rVV10", "program": "dft", "energy_above_hull_meV_per_atom": 19, "magnetic_order": "none"}, "notes_on_the_results": {"notes": ["Without the coupling, neither edge is a threefold level that lies clear of the other bands, so no split-off energy is given."]}, "run_times": {"this_property": ["r²SCAN single point, 2 runs (16 atoms): 18 s (16 k-points) and 28 s (4×4×4 k-mesh) on 4 vCPUs (Intel Xeon).", "r²SCAN single point with band energies (16 atoms, 16 k-points, bands at 30 k-points): 11 s on 16 vCPUs (Intel Xeon).", "r²SCAN single point with band energies (16 atoms, 16 k-points, bands at 7 k-points): 19 s on 4 vCPUs (Intel Xeon).", "r²SCAN+SOC single point with band energies (16 atoms, 16 k-points, with a search for the band edges over many further k-points): 25 s on 16 vCPUs (Intel Xeon).", "Together these used 14 vCPU-minutes."]}}